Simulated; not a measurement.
{"formula": "KHgRuCl6", "space_group": "P312", "property": "band gap", "method": {"name": "HSE06, without phonons or spin–orbit coupling", "program": "dft", "known_error": "In our one test on a magnet of a 4d or 5d metal HSE06's gap was about 2 eV wider than the measured one, and in 44 magnetic insulators of 3d metals it missed by 0.7 eV on average."}, "notes": ["Whether the gap is direct is judged in the zone of the magnetic cell, which is twice as large as the crystal's primitive cell and folds its bands.", "Spin–orbit coupling, which is left out, may change this gap.", "An atomic sphere holds only a third to three quarters of a 4d or 5d ion's spin.", "The remaining notes are on the crystal's structure and ground state.", "The magnetic orders were compared without spin–orbit coupling, which is strong on Ru, and can change which is lowest.", "r²SCAN+rVV10 can choose the wrong magnetic order, or give one to a crystal that really has none."], "structure": {"cell": {"a": 6.647, "c": 6.479}, "sites": [["K", "1a", 0, 0, 0], ["Hg", "1d", "1/3", "2/3", 0.5], ["Ru", "1f", "2/3", "1/3", 0.5], ["Cl", "6l", 0.3796, 0.0377, 0.292]], "relaxed_in": "r²SCAN+rVV10", "starting_structure": "a calculated one from the Alexandria database"}, "values": {"band_gap_eV": 1.86, "gap_type": "direct", "least_direct_gap_eV": 1.86, "band_gap_with_spin_orbit_eV": null, "sizes_of_the_largest_moments_within_atomic_spheres_μB": {"Ru": 0.76}}, "ground_state": {"method": "r²SCAN+rVV10", "program": "dft", "energy_above_hull_meV_per_atom": 37, "band_gap_eV": 0.43, "band_gap_with_spin_orbit_eV": 0.42, "magnetic_order": "antiferromagnetic"}, "notes_on_the_results": {"notes": ["HSE06 with spin–orbit coupling isn't set up here for magnets. The change that the coupling makes in r²SCAN+rVV10 would leave a gap of 1.85 eV, but what it does to this partly filled shell there needn't hold in HSE06."]}, "run_times": {"this_property": ["HSE06 single point with band energies (18 atoms, 18 k-points, bands at 4 k-points, spin-polarised): 2.5 min on 16 vCPUs (Intel Xeon)."]}}